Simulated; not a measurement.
{"formula": "Ba2YF7", "space_group": "P2_1/c", "property": "refractive index and optical absorption", "method": {"name": "r²SCAN by independent particles, moved to HSE06's gap, without excitons, local fields, phonons or spin–orbit coupling", "program": "dft", "known_error": "In our tests on 54 crystals with direct gaps over 1.2 eV, it missed the refractive index measured below the gap by 3% on average, while Abbe numbers were about a quarter too high, and absorption near the edge was often only half the measured."}, "notes": ["The onsets rest on HSE06's gap, which is too narrow in such halides, and leave out excitons, which lower a real edge and so take back part of that error. In our tests on five, that gap lay from 1.5 eV under the measured edge of absorption to 0.3 above it.", "The remaining notes are on the crystal's structure and ground state.", "The gap of a halide in r²SCAN is typically 25 to 35% too narrow, by our tests."], "caution": "The crystal's structure or ground state is in some doubt; see the notes after the results.", "values": {"refractive_index_at_long_wavelengths": 1.52, "electronic_permittivity": 2.32, "refractive_index_at_589_nm": 1.53, "birefringence_at_long_wavelengths": 0.005, "birefringence_at_589_nm": 0.005, "abbe_number": 95, "onset_of_direct_absorption_at_1_per_μm_eV": 9.3, "onset_above_band_gap_eV": 0.09, "onset_of_direct_absorption_at_10_per_μm_eV": 10.12, "direct_absorption_at_589_nm_per_μm": 0, "efficiency_of_an_ideal_solar_cell_0.5_μm_thick_by_direct_absorption_percent": 0.0}, "structure": {"cell": {"a": 5.78, "b": 13.051, "c": 8.791, "beta": 90.62}, "sites": [["Ba", "4e", 0.24, 0.0632, 0.3263], ["Ba", "4e", 0.2385, 0.7215, 0.4419], ["Y", "4e", 0.2777, 0.124, 0.7905], ["F", "4e", 0.0185, 0.1041, 0.5965], ["F", "4e", 0.0179, 0.2475, 0.3099], ["F", "4e", 0.2057, 0.5414, 0.2869], ["F", "4e", 0.2131, 0.1415, 0.0358], ["F", "4e", 0.3755, 0.5737, 0.6271], ["F", "4e", 0.491, 0.1049, 0.5807], ["F", "4e", 0.4916, 0.2334, 0.3032]], "relaxed_in": "r²SCAN", "starting_structure": "a calculated one from the Materials Project"}, "ground_state": {"method": "r²SCAN", "program": "dft", "energy_above_hull_meV_per_atom": 18, "magnetic_order": "none"}, "notes_on_the_results": {"notes": ["Every transition is moved up by 1.35 eV, which makes the least direct gap 9.21 eV, as in HSE06. That is also its band gap.", "The transition across r²SCAN's least direct gap, at Γ, is allowed: its Kane energy 2|p|²/m is 1.01 eV, as a mean over polarisations.", "Some polarisation reaches 1 per μm at 9.24 eV, and at 9.48 eV all of them do, a spread of 0.25 eV. The first polarisation lies at 19° from c and the last at 26° from a, 82° apart.", "Up to 16 eV, the mean ε₂, smoothed by 0.1 eV, has a peak of 3.7 at 12.2 eV.", "The remaining notes are on the crystal's structure and ground state.", "Learned potentials relaxed some other structures of this formula and put them higher, and DFT didn't calculate them, so one may still be lower."]}, "run_times": {"this_property": ["HSE06 single point with band energies (40 atoms, 12 k-points, bands at 6 k-points): 29 s on 32 vCPUs (AMD EPYC).", "r²SCAN single point with independent-particle optics (40 atoms, 36 k-points, 18-point k-mesh for the optics, 384 bands, k·p interpolation between the k-points): 1.7 min on 16 vCPUs (AMD EPYC).", "r²SCAN single point with independent-particle optics (40 atoms, 36 k-points, 1 k-point for the optics, 167 empty bands): 33 s on 16 vCPUs (AMD EPYC).", "Together these used 51 vCPU-minutes."]}}